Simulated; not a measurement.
{"formula": "MnRhSn", "space_group": "P6_3/mmc", "property": "orbital make-up of the electronic states", "method": {"name": "r²SCAN, with Löwdin's projections of the states", "program": "our DFT code", "known_error": "In our tests on 61 crystals, our DFT code and VASP agreed within 0.05 eV on a centre and 1 point on a share nine times in ten, but another choice of orbitals often changes a share by 10 to 60% of itself, and typically moves a centre by 0.1 eV, or by 0.3 for an early metal's d and 0.7 for a metal's p."}, "notes": ["Our DFT code projects the states on free atoms' orbitals, made orthogonal by Löwdin's method, and our own script averages over energy, so counts and shares are approximate.", "A shell's centre is the mean energy of the middle 80% of its filled states, over all its element's atoms, and its marks are the means around their 10% and 90% points. Its count includes its share of the bonds, so a formally empty shell has one too.", "Energies are from the Fermi level, and states are counted down to −12 eV, or −17 for Sn 5s and Sn 5p. A shell may have gaps between its marks, so its centre is a mean and needn't be a level. Weight in a distant band can pull a mark far out, and the centre too.", "Densities of states are of both spins, and are converged to about 5%, except beside narrow peaks and in dips. Those at the Fermi level are averaged over about 0.1 eV, so beside a steep edge they take in its tail.", "The rest of the states lies in shells that aren't named, such as most elements' outer s, or in no orbital, as between the atoms. Most metals' empty p shells aren't projected on, so their neighbours' counts and shares take in part of that weight.", "These states are calculated without spin–orbit coupling, which would split Sn 5p.", "The remaining notes are on the crystal's structure and ground state.", "r²SCAN can give a metal moments that are too large, or that the real one lacks, and can choose the wrong order.", "r²SCAN's large moments on Mn made several metals' volumes over 5% too large in our tests."], "caution": "The crystal's structure or ground state is in some doubt; see the notes after the results.", "values": {"filled_shells": {"Mn 3d": {"electrons_per_atom": 5.5, "centre_eV": -3.28, "lower_mark_eV": -4.7, "upper_mark_eV": -1.5}, "Rh 4d": {"electrons_per_atom": 8.6, "centre_eV": -2.66, "lower_mark_eV": -4.7, "upper_mark_eV": -1.1}, "Sn 5s": {"electrons_per_atom": 1.4, "centre_eV": -8.52, "lower_mark_eV": -9.9, "upper_mark_eV": -4.3}, "Sn 5p": {"electrons_per_atom": 3.0, "centre_eV": -3.88, "lower_mark_eV": -6.2, "upper_mark_eV": -0.9}}, "states_at_the_fermi_level_per_eV_per_atom": 0.38, "mean_states_per_eV_per_atom_in_ranges_from_the_fermi_level": {"−1.5 to 0 eV": 0.6, "−0.3 to 0 eV": 0.43, "0 to 0.3 eV": 0.37, "0 to 1.5 eV": 0.5}, "shares_at_the_fermi_level_percent": {"Rh 4d": 36, "Sn 5p": 26, "Mn 3d": 22, "Sn 5s": 3, "the rest": 12}, "states_at_the_fermi_level_per_eV_per_atom_of_its_element": {"Mn 3d": 0.25, "Rh 4d": 0.41, "Sn 5s": 0.04, "Sn 5p": 0.3}}, "structure": {"cell": {"a": 4.521, "c": 5.63}, "sites": [["Mn", "2a", 0, 0, 0], ["Rh", "2c", "1/3", "2/3", 0.25], ["Sn", "2d", "1/3", "2/3", 0.75]], "relaxed_in": "r²SCAN", "starting_structure": "a calculated one from the Alexandria database"}, "ground_state": {"method": "r²SCAN", "program": "our DFT code", "energy_above_hull_meV_per_atom": 27, "magnetic_order": "ferromagnetic"}, "notes_on_the_results": {"notes": ["Within 1.5 eV of the Fermi level the density of states, per eV and atom and averaged over about 0.1 eV, is highest (1.00) at the lower end of that range. Within 1.5 eV of the Fermi level it is lowest (0.36) at +0.25 eV.", "The remaining notes are on the crystal's structure and ground state.", "Learned potentials relaxed some other structures of this formula and put them higher, and DFT didn't calculate them, so one may still be lower."]}, "run_times": {"this_property": ["Our DFT code, r²SCAN single point with density of states (6 atoms, 567 k-points, 3,468-point k-mesh for the density of states, spin-polarised): 21 s on 16 vCPUs (AMD EPYC)."]}}